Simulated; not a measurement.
{"formula": "Cs3ScTa2O8", "space_group": "P-3m1", "property": "relaxed structure and formation energy", "method": {"name": "r²SCAN", "program": "dft", "known_error": "On oxides and halides in our tests, it missed measured formation enthalpies by 0.07 eV per atom and volumes by 1% on average. Its competing phases and elements may have used any of our builds. Put on one zero, their energies agreed within 0.13 meV per atom in nine of ten, but about one magnetic run in fifty ended in another state."}, "notes": ["The values with spin–orbit coupling rest on a further run, with no atom moved. All the others leave it out.", "The hull is built from a list of measured and predicted phases of these elements, in the same method. Most of those were relaxed by a learned potential and then loosely by DFT, which in a few left the potential's cell as it was.", "In our tests the cohesive energies of 22 transition metals missed by 0.4 eV per atom on average, and a compound carries its elements' errors in proportion.", "A label such as Cs1 counts that element's sites, in the structure's order.", "The formation energy is relative to bcc Cs, hcp Sc (ferromagnetic in r²SCAN, unlike the real metal; the moments lower that metal by about 40 meV per Sc atom), bcc Ta and O₂ molecules.", "Our list of phases has no other structure of this formula, so none was compared.", "In a wide-gap oxide of Ti, V, Nb, Ta, Mo or W, the gap in r²SCAN is typically 0 to 15% below the measured edge of absorption, by our tests."], "values": {"formation_energy_eV_per_atom": -2.867, "energy_above_hull_meV_per_atom": 59, "cohesive_energy_eV_per_atom": 6.06, "band_gap_eV": 4.91, "gap_is_direct": false, "least_direct_gap_eV": 4.99, "density_g_per_cm3": 5.67, "volume_Å3_per_atom": 19.53, "magnetic_order": "none", "formation_energy_with_spin_orbit_eV_per_atom": -2.867, "band_gap_with_spin_orbit_eV": 4.87, "least_direct_gap_with_spin_orbit_eV": 4.95, "dimensions_of_bonding": 3, "is_polar": false, "nearest_neighbours_Å": {"Ta–O": 1.81, "Sc–O": 2.13, "Cs–O": 2.84}, "neighbours": {"Cs1": "12 O (6 at 3.47 and 6 at 3.59 Å)", "Cs2": "7 O (1 at 2.84 and 6 at 3.16 Å) [3 more O at 3.66 Å]", "Sc": "6 O at 2.13 Å [ScO₆ octahedron]", "Ta": "4 O (1 at 1.81 and 3 at 1.87 Å) [TaO₄ tetrahedron]", "O1": "1 Ta at 1.81 Å and 4 Cs (1 at 2.84 and 3 at 3.59 Å)", "O2": "1 Ta at 1.87 Å, 1 Sc at 2.13 Å (Ta–O–Sc 163°) and 3 Cs (2 at 3.16 and 1 at 3.47 Å)"}, "shortest_distances_of_other_pairs_Å": {"Cs–Ta": 3.54, "Sc–Ta": 3.95}, "lowest_mixture_of_other_formulas": [{"formula": "Cs8Ta6O19", "space_group": "I4/m", "share_of_atoms": 0.707, "formation_energy_eV_per_atom": -2.771, "structure_is_from": "the Materials Project"}, {"formula": "Sc2O3", "space_group": "Ia-3", "share_of_atoms": 0.179, "formation_energy_eV_per_atom": -3.857, "structure_is_from": "the Materials Project"}, {"formula": "Cs3TaO4", "space_group": "Pnma", "share_of_atoms": 0.114, "formation_energy_eV_per_atom": -2.432, "structure_is_from": "Alexandria"}], "energy_above_that_mixture_meV_per_atom": 59}, "structure": {"cell": {"a": 6.128, "c": 8.407}, "sites": [["Cs", "1a", 0, 0, 0], ["Cs", "2d", "1/3", "2/3", 0.2634], ["Sc", "1b", 0, 0, 0.5], ["Ta", "2d", "1/3", "2/3", 0.7101], ["O", "2d", "1/3", "2/3", 0.9251], ["O", "6i", 0.1653, 0.8347, 0.6436]], "relaxed_in": "r²SCAN", "before_relaxation": {"source": "a guess, made by putting other elements into a known structure and scaling its cell", "space_group": "P-3m1", "cell": {"a": 6.199, "c": 8.331}, "sites": [["Cs", "1a", 0, 0, 0], ["Cs", "2d", "1/3", "2/3", 0.2764], ["Sc", "1b", 0, 0, 0.5], ["Ta", "2d", "1/3", "2/3", 0.7324], ["O", "2d", "1/3", "2/3", 0.9314], ["O", "6i", 0.1804, 0.8196, 0.6649]]}}, "notes_on_the_results": {"notes": ["DFT reaches this structure both by itself and after a learned potential has taken the relaxation's first steps. No distortion of lower symmetry was looked for, except any that an order of spins or orbitals brings, so the crystal may be unstable against one.", "Through its 6 O, Sc shares corners with 6 Ta. Through its 4 O, Ta shares corners with 3 Sc. That count leaves out Cs.", "No moments survive from a start with parallel spins.", "The band gap is indirect, from a point near k = (0.34, 0, 0.17) to Γ. The least direct gap lies at A. Here k is in the reciprocal axes of the conventional cell."]}, "run_times": {"relaxation_and_ground_state": ["The learned potential PET-MAD, first guess at the structure, which DFT may not use (14 atoms): 25 s on 4 vCPUs (Intel Xeon).", "r²SCAN single point, 4 runs (14 atoms): from 5 s (36 k-points) to 13 s (36 k-points, spin-polarised) on 4 vCPUs (Intel Xeon), summing to 40 s.", "r²SCAN relaxation, 2 runs (14 atoms, 36 k-points): 7 s (5 steps) and 8 s (6 steps) on 4 vCPUs (AMD EPYC).", "r²SCAN single point with band energies, 3 runs (14 atoms, 36 k-points): from 9 s (bands at 12 k-points) to 17 s (bands at 47 k-points) on 4 vCPUs (Intel Xeon), summing to 40 s.", "r²SCAN+SOC single point with band energies (14 atoms, 36 k-points, bands at 11 k-points): 4 s on 16 vCPUs (AMD EPYC).", "Together these used 9.1 vCPU-minutes."]}}